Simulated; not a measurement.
{"formula": "LiBiCoF6", "space_group": "P-31c", "property": "altermagnetism and spin splitting", "method": {"name": "r²SCAN+U (U = 2.3 eV on Co)", "program": "dft", "known_error": "Its classing of a given order agreed with a second analysis for all 137 antiferromagnets in our tests, so it is as sure as the calculated order and structure."}, "notes": ["The values leave out spin–orbit coupling.", "The remaining notes are on the crystal's structure and ground state.", "In our tests on five chlorides and bromides, the gap in r²SCAN with a U was up to 1.5 eV too narrow. We have tested no fluoride, whose gap may be several eV too narrow.", "With spin–orbit coupling a gap in r²SCAN+U is usually too narrow, so it needn't be nearer the real one than the gap without.", "r²SCAN+U can choose the wrong magnetic order, or give one to a crystal that really has none."], "caution": "The crystal's structure or ground state is in some doubt; see the notes after the results.", "values": {"is_altermagnet": false, "largest_spin_moment_within_a_sphere_μB": 2.64}, "structure": {"cell": {"a": 5.22, "c": 9.877}, "sites": [["Li", "2c", "1/3", "2/3", 0.25], ["Bi", "2b", 0, 0, 0], ["Co", "2d", "2/3", "1/3", 0.25], ["F", "12i", -0.0025, 0.3506, 0.6374]], "relaxed_in": "r²SCAN+U (U = 2.3 eV on Co)", "starting_structure": "a calculated one from the Alexandria database"}, "ground_state": {"method": "r²SCAN+U", "program": "dft", "energy_above_hull_meV_per_atom": 28, "magnetic_order": "antiferromagnetic"}, "notes_on_the_results": {"notes": ["In the calculated order, spins are opposed in 2/3 of the Co–Co pairs at 5.22 Å and in 1/3 at 5.79 Å. The real crystal's pattern can be another.", "It isn't an altermagnet, since a translation takes one spin's atoms to the other's, which makes the two spins' bands the same at every k-point. None of the orders that were searched is one.", "The remaining notes are on the crystal's structure and ground state.", "The ground state's band edges weren't searched for again with spin–orbit coupling, so its gap with that may be too wide."]}}